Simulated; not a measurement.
{"formula": "Sr4SeS3", "space_group": "C2/m", "property": "point defect", "of": {"defect": "Cl on S's site", "site": ["S", "2d", 0, 0.5, 0.5]}, "method": {"name": "r²SCAN+rVV10 supercell at one k-point, searched from several starting structures in PBEsol, corrected for its size, and set against HSE06's band edges", "program": "VASP 6.6.1, with our DFT code for the band edges and the permittivity, and pydefect 0.10.1 for the correction"}, "notes": ["Charges from +1 to −1 were calculated, in a supercell of 48 atoms whose images lie 11.4 Å apart. There, at one mean-value k-point, away from Γ, VASP relaxed eleven defect structures with PBEsol, and then, with r²SCAN+rVV10, the best at each charge that the defect held. A relaxation stops, often at its first step in the second functional, once it is predicted to gain under 4 meV more in the first or 8 meV in the second, and that gain is counted. One that runs out of steps may have up to 50 meV left. The size correction (after Kumagai and Oba) uses a static permittivity of 10.3. Of two sites it is on the one that is lowest at a charge of +1, by 0.06 eV in PBEsol. Its other charges were started only there, and on another site its levels may differ.", "The remaining notes are on the crystal's structure and ground state.", "The gap in r²SCAN+rVV10 is typically 20 to 30% too narrow, by our tests."], "caution": "Some of these results are doubtful; see the notes after them.", "structure": {"cell": {"a": 14.241, "b": 4.293, "c": 7.44, "beta": 100.04}, "sites": [["Sr", "4i", 0.1255, 0, 0.3804], ["Sr", "4i", 0.3714, 0, 0.129], ["Se", "2a", 0, 0, 0], ["S", "2d", 0, 0.5, 0.5], ["S", "4i", 0.2514, 0, 0.7491]], "relaxed_in": "r²SCAN+rVV10", "starting_structure": "a calculated one from the Materials Project"}, "values": {"host_band_gap_eV": 3.27, "stable_charges": [1, 0], "transition_levels": [{"charges": "+1/0", "above_valence_band_eV": 3.22, "below_conduction_band_eV": 0.05, "kind": "shallow donor"}], "formation_energy_with_fermi_level_at_valence_band_top_eV": {"+1": -3.06, "0": 0.16}, "formation_energy_with_fermi_level_in_mid_gap_eV": -1.42, "growth_for_these_energies": {"favours_the_defect": "most", "chemical_potentials_from_elements_at_0_K_eV": {"Cl": -4.38, "S": -4.98}, "in_equilibrium_with": ["the phases into which the crystal would decompose, in its place", "elemental Sr", "solid SrS from the Materials Project", "solid SrCl₂ from the Materials Project"]}}, "ground_state": {"method": "r²SCAN+rVV10", "program": "our DFT code", "energy_above_hull_meV_per_atom": 5, "magnetic_order": "none"}, "notes_on_the_results": {"notes": ["Aligned by the mean electrostatic potential, HSE06's valence-band top lies 0.37 eV below r²SCAN+rVV10's, and its conduction-band bottom 0.21 eV above r²SCAN+rVV10's, whose gap is 2.70 eV with the supercell's settings. Unless it is said below, a deep level stays put while those edges move, so its depth changes by that edge's shift.", "The level (+1/0) is shallow: no deeper state of its electron was found by a search that began in PBEsol, and a hydrogen-like model with a calculated band mass of 0.41 free-electron masses binds it by roughly 0.052 eV.", "At a charge of +1, it has 6 Sr at 3.14 to 3.17 Å, where S had 6 Sr at 3.03 Å.", "These energies put the crystal 5 meV per atom above its competing phases of other formulas, which is within the functional's error, so it is taken as level with them, which narrows the chemical potentials' range or fixes them.", "At a charge of −1 the extra electrons spread widely from each of the search's usual starting structures that settled in PBEsol, whose conduction band lies too low. So four distorted starting structures were relaxed again at a k-point where that band lies 0.33 eV higher. None gave a settled structure with those electrons localised in the gap. A DX centre isn't ruled out.", "Cl₂ is taken as no richer than at 1000 K and 1 bar, and all else is at 0 K. With the Fermi level less than 3.06 eV above the valence-band top its energy is below zero, so it would form until it had pushed the Fermi level back.", "Only the nearest neighbours are listed, so longer bonds may be left out. HSE06 often makes so wide a gap too narrow, by a few tenths of an eV or, in the widest, by over 2 eV, so levels may lie further from one edge or both than is given, and one just inside the true gap may be missed. The edges' error also passes into the formation energies of charged states, and of those with a shallow or localised carrier."], "on_the_method": {"known_error": "Twenty donors' levels were 0.15 eV from measured ones on average, but the seven deeper than 0.1 eV were 0.4 off and the worst 1.4; formation energies were 0.5 eV off for Schottky and Frenkel pairs, nearly all in halides, and a like calculation of neutral oxygen vacancies was 0.8 eV off."}}, "run_times": {"this_property": ["Our DFT code, r²SCAN single point, 2 runs (8 atoms): 8 s (48 k-points) and 12 s (200 k-points) on 4 vCPUs (AMD EPYC).", "Our DFT code, r²SCAN single point with band energies, 3 runs (8 atoms, 48 k-points): from 8 s (bands at 15 k-points) to 19 s (bands at 97 k-points) on 4 vCPUs (AMD EPYC), summing to 37 s.", "Our DFT code, HSE06 single point (8 atoms, 48 k-points): 23 s on 16 vCPUs (AMD EPYC).", "Our DFT code, r²SCAN single point with band energies (8 atoms, 80 k-points, bands at 4 k-points): 8 s on 4 vCPUs (AMD EPYC 9R45).", "Our DFT code, r²SCAN DFPT Γ-point phonons, permittivity and Born charges with their ground state (8 atoms, 48 k-points, further k-points of its own for the field's response): 2.2 min on 4 vCPUs (Intel Xeon Platinum 8488C).", "pydefect, finite-size charge corrections, 10 runs: 1 to 2 s each on 4 vCPUs (AMD EPYC), summing to 18 s.", "Its runs, timed or not, include those on the perfect crystal, and any on an element, but not those behind its hull of competing phases."]}}